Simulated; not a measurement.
{"formula": "V4RuRh4", "space_group": "I4/mmm", "property": "magnetic ground state among collinear orders", "method": {"name": "r²SCAN", "program": "dft", "known_error": "On metals of V to Ni other than oxides and halides in our tests, it told rightly whether a magnet has a net moment or is an antiferromagnet in 82 of 96, made strong magnets' net moments 14% too large on average, and gave moments to 13 of 22 that have no magnetic order. Its competing phases and elements may have used any of our builds. Put on one zero, their energies agreed within 0.13 meV per atom in nine of ten, but about one magnetic run in fifty ended in another state."}, "notes": ["The moments are spins alone, and a site's is that within a sphere whose radius is about 0.4 of its atom's shortest bond.", "Plain r²SCAN's moments in the antiferromagnetic metals that we tested were about right where the measured ones are large, but 1 to 2 μB too high where those are about 2 μB or less. Plain r²SCAN also gives moments, small or large, to many metals that have no magnetic order."], "caution": "Some of these results are doubtful; see the notes after them.", "structure": {"cell": {"a": 7.947, "c": 3.88}, "sites": [["V", "8i", 0.318, 0, 0], ["Ru", "2a", 0, 0, 0], ["Rh", "8h", 0.3316, 0.3316, 0]], "relaxed_in": "r²SCAN", "starting_structure": "a calculated one from the Alexandria database"}, "values": {"magnetic_order": "antiferromagnetic", "kind_of_order_is_decided_in_this_method": false, "net_moment_μB_per_formula_unit": 0.0, "site_moments_μB": {"V": [0.48, -0.48], "Ru": [0.19, -0.19], "Rh": [0.08, -0.08, 0.03, -0.03]}, "list_of_orders": [{"order": "Ru opposed to V (spins opposed in all of the Ru–V pairs at 2.53 Å, none of the V–V pairs at 2.81 Å and none at 2.88 Å) (0.3 μB on V)", "energy_meV_per_magnetic_atom": 0}, {"order": "the ground state's order (spins opposed in all of the Ru–V pairs at 2.53 Å, half of the V–V pairs at 2.81 Å and all at 2.88 Å)", "energy_meV_per_magnetic_atom": 1.2}, {"order": "spins opposed in all of the V–V pairs at 2.88 Å (0.5 μB on only half of the V and no moment on Ru)", "energy_meV_per_magnetic_atom": 1.5}]}, "ground_state": {"method": "r²SCAN", "program": "dft", "energy_above_hull_meV_per_atom": 89}, "notes_on_the_results": {"notes": ["By their coarse meshes of k-points, the list's energies can be several meV off.", "The magnetic order is undecided, since the lowest states are too close to rank with confidence. One of them has a net moment of 0.9 μB per formula unit, and the values are for another. Spins are opposed in half of the V–V pairs at 2.82 Å and in all at 2.89 Å. The spins form (110) layers 2.0 to 3.6 Å apart, two up and two down. DFT often gives a metal weak moments that the real one lacks, so this one's may not be real.", "This is the lowest state found from 11 collinear starts. The list's distances and energies, per V, are from rougher runs with fewer k-points, on the structure relaxed from parallel spins. With the two compared states relaxed and with the full k-points, this state lies 1.0 meV per V below the state that parallel spins led to. The order that is lowest in the list ends 1.0 meV per V above this one. Some spins of a parallel start turned over by themselves, so there is no relaxed parallel state to compare with. The list leaves out further states, from +1.8 up.", "In its magnetic order, a distortion strains the crystal by up to 0.5%, which is averaged out in the structure that is given."]}}